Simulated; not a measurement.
{"formula": "Y6NiSn2", "space_group": "P-62m", "property": "Bader charges", "method": {"name": "r²SCAN, with Bader's analysis of the density", "program": "our DFT code", "known_error": "In our tests on over 100 crystals, our DFT code's and VASP's mean charges of an element differed by 0.01 e in the median, and by about 0.3 e at most, in perchlorates, where our DFT code's match a calculation with all the electrons."}, "notes": ["Sites are numbered by element in the order of the structure's list, and are given only where an element's atoms differ by 0.05 e or more.", "A Bader charge is not an oxidation state: in a salt it's usually smaller, and in an alloy it also counts how the atoms share the space.", "Our own script averages the atoms' charges, and gives any maximum of the density on a bond between two like atoms of a non-metal or metalloid to those atoms.", "Electrons between the atoms, as in an electride, count as an atom's unless the density has a maximum there.", "The values leave out spin–orbit coupling.", "The remaining notes are on the crystal's structure and ground state.", "r²SCAN can give a metal moments that are too large, or that the real one lacks, and can choose the wrong order."], "structure": {"cell": {"a": 8.447, "c": 3.992}, "sites": [["Y", "3f", 0.4048, 0, 0], ["Y", "3g", 0.7606, 0, 0.5], ["Ni", "1a", 0, 0, 0], ["Sn", "2d", "1/3", "2/3", 0.5]], "relaxed_in": "r²SCAN", "starting_structure": "a calculated one from the Alexandria database"}, "values": {"mean_charges_e": {"Y": 1.25, "Ni": -2.88, "Sn": -2.31}, "charges_of_unlike_sites_e": {"Y1": 1.31, "Y2": 1.19}, "mean_basin_volumes_Å3": {"Y": 20.6, "Ni": 35.9, "Sn": 43.5}}, "ground_state": {"method": "r²SCAN", "program": "our DFT code", "energy_above_hull_meV_per_atom": 41, "magnetic_order": "ferromagnetic"}, "run_times": {"this_property": ["Our DFT code, r²SCAN single point with Bader charges (9 atoms, 468 k-points, spin-polarised): 2.5 min on 4 vCPUs (AMD EPYC)."]}}